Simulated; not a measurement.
{"formula": "TlAgLaCl5", "space_group": "C2/c", "property": "orbital make-up of the electronic states", "method": {"name": "r²SCAN+rVV10, with Löwdin's projections of the states", "program": "our DFT code", "known_error": "In our tests on 61 crystals, our DFT code and VASP agreed within 0.05 eV on a centre and 1 point on a share nine times in ten, but another choice of orbitals often changes a share by 10 to 60% of itself, and typically moves a centre by 0.1 eV, or by 0.3 for an early metal's d and 0.7 for a metal's p."}, "notes": ["Our DFT code projects the states on free atoms' orbitals, made orthogonal by Löwdin's method, and our own script averages over energy, so counts and shares are approximate.", "A shell's centre is the mean energy of the middle 80% of its filled states, over all its element's atoms, and its marks are the means around their 10% and 90% points. Its count includes its share of the bonds, so a formally empty shell has one too.", "Energies are from the valence-band top, and states are counted down to −12 eV, or −17 for Tl 6s, Tl 6p, La 5d and Cl 3p. A shell may have gaps between its marks, so its centre is a mean and needn't be a level. Weight in a distant band can pull a mark far out, and the centre too.", "The shares of the highest filled and the lowest empty state are means over any states that are degenerate with them. Those within 0.3 eV can differ, since a flatter band nearby can outweigh that state.", "The rest of the states lies in shells that aren't named, such as most elements' outer s, or in no orbital, as between the atoms. Most metals' empty p shells aren't projected on, so their neighbours' counts and shares take in part of that weight.", "The d shell of La is wide enough to take in part of the neighbours' states, so its weight in the filled states can be too high.", "The f shell of La is empty in the free atom, so its count is mixed in from other states, and its weight in the filled states depends much on the projection.", "r²SCAN puts the empty f levels of La too low, so their share of the lowest empty states can be too high.", "These states are calculated without spin–orbit coupling, which would split Tl 6p.", "The remaining notes are on the crystal's structure and ground state.", "r²SCAN+rVV10 puts Cu's and Ag's filled d levels too high, so such a compound's gap is typically 1 to 2 eV too narrow, and can close.", "With spin–orbit coupling a gap in r²SCAN+rVV10 is usually too narrow, so it needn't be nearer the real one than the gap without."], "caution": "The crystal's structure or ground state is in some doubt; see the notes after the results.", "structure": {"cell": {"a": 8.497, "b": 11.808, "c": 9.838, "beta": 104.38}, "sites": [["Tl", "4e", 0, 0.3832, 0.25], ["Ag", "4e", 0, 0.6537, 0.25], ["La", "4a", 0, 0, 0], ["Cl", "4e", 0, 0.1138, 0.25], ["Cl", "8f", 0.1441, 0.1933, 0.6309], ["Cl", "8f", 0.1846, 0.4191, 0.9798]], "relaxed_in": "r²SCAN+rVV10", "starting_structure": "a calculated one from the Alexandria database"}, "values": {"filled_shells": {"Tl 6s": {"electrons_per_atom": 1.9, "centre_eV": -3.23, "lower_mark_eV": -4.6, "upper_mark_eV": -0.5}, "Tl 6p": {"electrons_per_atom": 0.7, "centre_eV": null, "lower_mark_eV": null, "upper_mark_eV": -1.2}, "Ag 4d": {"electrons_per_atom": 9.9, "centre_eV": -1.68, "lower_mark_eV": -3.2, "upper_mark_eV": -0.4}, "La 5d": {"electrons_per_atom": 1.5, "centre_eV": null, "lower_mark_eV": null, "upper_mark_eV": -1.2}, "La 4f": {"electrons_per_atom": 0.2, "centre_eV": -1.72, "lower_mark_eV": -2.9, "upper_mark_eV": -0.4}, "Cl 3p": {"electrons_per_atom": 5.5, "centre_eV": -2.18, "lower_mark_eV": -3.4, "upper_mark_eV": -0.8}}, "shares_within_0.3_eV_of_the_valence_band_top_percent": {"Cl 3p": 46, "Ag 4d": 40, "Tl 6s": 9, "La 5d": 2, "La 4f": 1, "Tl 6p": 1, "the rest": 2}, "shares_within_0.3_eV_of_the_conduction_band_bottom_percent": {"La 4f": 75, "Tl 6p": 9, "La 5d": 5, "Cl 3p": 2, "the rest": 9}, "shares_of_the_highest_filled_state_percent": {"Cl 3p": 48, "Ag 4d": 35, "Tl 6s": 14, "La 4f": 1, "Tl 6p": 1, "the rest": 1}, "shares_of_the_lowest_empty_state_percent": {"La 5d": 31, "Tl 6p": 29, "Cl 3p": 6, "Ag 4d": 1, "Tl 6s": 1, "the rest": 33}}, "ground_state": {"method": "r²SCAN+rVV10", "program": "our DFT code", "energy_above_hull_meV_per_atom": 108, "magnetic_order": "none"}, "notes_on_the_results": {"notes": ["Part of Tl 6p lies far down, among the s bands, which pull its lower mark down to −14.7 eV, and can pull its centre too, which comes out at −4.66 eV, so neither is given as a value.", "Part of La 5d lies far down, among the s bands, which pull its lower mark down to −14.3 eV, and can pull its centre too, which comes out at −4.24 eV, so neither is given as a value.", "The remaining notes are on the crystal's structure and ground state.", "The crystal's relaxation moved far from the starting structure."]}, "run_times": {"this_property": ["Our DFT code, r²SCAN+rVV10 single point with density of states (16 atoms, 48 k-points, 384-point k-mesh for the density of states): 63 s on 16 vCPUs (Intel Xeon)."]}}